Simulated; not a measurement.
{"title": "Electromigration barriers: the Si adatom on Ni2Si(100)", "crystal": {"formula": "Ni2Si", "structure": "δ phase", "space group": "Pnma (62)", "r²SCAN conventional cell's edges in Å, and its angles": [4.932, 3.698, 7.009, 90.0, 90.0, 90.0]}, "face": "An ideal cut, bare and relaxed, with no search for a reconstruction or segregation. It has Ni outermost. Of this plane's 4 ideal cuts it's the lowest in r²SCAN, at the exact composition. Of the 5 densest lattice planes that were compared, this has the lowest r²SCAN surface energy, as the mean of a cut's two sides. Those cuts are all between whole layers. A face with only part of its top layer wasn't among them, and can be lower.", "method": "Plane-wave PAW DFT, in a periodic slab of 92 atoms, 8.6 Å thick, with its lowest layers held, about 15 Å of vacuum and a dipole correction, at the perfect crystal's lattice at 0 K, with no spin–orbit coupling or zero-point energy. The learned potential PET-MAD proposed the starting structures, and gives none of the values. Structures and vibrations are r²SCAN's, without spin, with 0.25 eV of Gaussian smearing and k-points about 0.22 Å⁻¹ apart. Energies are single points on an interpolated mesh that is twice as fine, extrapolated from 0.15 eV of smearing to none, each with a search for lower electronic and magnetic states at 0.31 Å⁻¹. PBEsol and RPBE take those structures, scaled to their own volumes of the crystal. The smooth cutoff's middle is 480 eV in r²SCAN and 360 eV in the others. The vibrations of form 2 and form 3 were run separately, in 12 minutes on an H100, and aren't among its listed runs.", "lab_check": "This method missed its lab check. The main method differed from 11 measured barriers of a metal's own adatom, on faces of Al, Cu, Ir, Rh and W, by 22% on average (9 too high), and gave no value for 1 more. Our limit for passing is 20%. Vacancies, formation energies and compounds' faces are unchecked.", "our_tests": "In r²SCAN, on pure metals, larger slabs moved 47 defects' easiest barriers on average by 5% of their mean size (0.29 eV at most, and 8 by over 10%), their formation energies by 10% (0.22 eV, and 22), and 39 activation energies by 4% (0.28 eV, and 7). Denser k-points moved barriers and activation energies by under 1% on average, and δD's prefactor by up to twofold. Compounds' faces weren't tested so. A search can miss a lower form or route. ", "about": "As this defect travels it carries 1 Si atom with it. A migration barrier is the highest saddle of the lowest route found on which the defect advances without end, over the lowest form that has the same atoms, which needn't lie on that route. How much it carries depends on its number too, so the activation energy adds its formation energy, with atoms taken from or given to the bulk. That is an effective energy at 300 °C, with the chemical potentials that the bulk's single defects set at the exact composition. δD is its number per area in equilibrium, with its vibrations' entropy, times its diffusion coefficient and an atom's volume, on a terrace with no steps or thermal expansion. Neither δD nor the activation energy is given where it forms for under 0.15 eV in this slab, since a face with so cheap a defect wouldn't stay as it was cut. Rates are from classical harmonic transition-state theory, with the forms in equilibrium with each other, and are poor for barriers under about 0.15 eV. All methods use r²SCAN's vibrations of all the free atoms, in which any mode under 0.7 THz counts as that, but for a saddle's unstable one. Diffusion is that of a walk on the listed hops. A hop with no prefactor of its own takes that of r²SCAN's limiting one, and a form with no vibrations of its own takes the entropy of r²SCAN's lowest. The walk's count of parallel paths can be threefold off. The temperatures stand for a working chip, an accelerated test and the hottest step in making its wiring, at zero pressure. The current's force isn't calculated here. Lengths are in Å, volumes in Å³, charges in e and moments in μB. Bader charges are rough, and are left out where the program found their basins unstable.", "search": {"about": "The potential tried the extra atom's hops, alone and in exchange with a neighbour. The defect could have at most two further misplaced atoms or empty sites, within about 5 Å, and no deeper than 1.6 Å. It sought no saddle over 7 eV. r²SCAN screened the likely hops by single points, and refined the lowest routes by climbing-image elastic bands.", "on the potential": {"forms": 15, "elastic bands": 135}, "in r²SCAN": {"single points": 27, "relaxations": 5, "elastic bands": 5}}, "supercell": [[7.3951, -7.0088, 0.0], [7.3951, 7.0088, 0.0], [0.0, 0.0, 24.0]], "top layers of the clean face, in r²SCAN": {"Si": {"mean Bader charge": 0.42}, "Ni": {"mean Bader charge": -0.31}}, "forms, with energies over each method's lowest": [{"form": 1, "energy, eV": {"r²SCAN": 0.0, "PBEsol": 0.0, "RPBE": 0.0}, "in r²SCAN": {"parts": [{"part": "Si adatom", "height over the top": 0.95, "straight beneath": "Si, 2.3 down", "neighbours": {"Ni": "2 at 2.34, 2 at 2.43", "Si": "1 at 2.35"}, "Bader charge": 0.17}], "other atoms far off any site, with that distance": [["Si", 0.79]], "structure": {"elements, in order": "Si16Ni24Si17Ni36", "positions": [[10.1683, -0.8016, 6.6928], [8.3195, -4.306, 7.089], [10.1683, -2.7029, 9.1586], [0.9244, 0.8015, 9.5548], [13.8659, -0.8016, 6.6928], [4.622, 2.7028, 7.089], [6.4708, 4.3059, 9.1586], [4.622, 0.8015, 9.5548], [2.7732, -0.8016, 6.6928], [8.3195, 2.7028, 7.089], [10.1683, 4.3059, 9.1586], [8.3195, 0.8015, 9.5548], [6.4708, -0.8016, 6.6928], [4.622, -4.306, 7.089], [6.4708, -2.7029, 9.1586], [12.0171, 0.8015, 9.5548], [10.1683, -3.0844, 6.5], [0.9244, 0.4201, 7.2818], [8.3195, -2.0608, 7.9145], [2.7732, 2.0608, 8.3331], [10.1683, -0.4201, 8.9658], [8.3195, -3.9245, 9.7476], [6.4708, 3.9244, 6.5], [4.622, 0.4201, 7.2818], [12.0171, -2.0608, 7.9145], [6.4708, 2.0608, 8.3331], [13.8659, -0.4201, 8.9658], [4.622, 3.0843, 9.7476], [10.1683, 3.9244, 6.5], [8.3195, 0.4201, 7.2818], [8.3195, 4.948, 7.9145], [10.1683, 2.0608, 8.3331], [2.7732, -0.4201, 8.9658], [8.3195, 3.0843, 9.7476], [6.4708, -3.0844, 6.5], [12.0171, 0.4201, 7.2818], [4.622, -2.0608, 7.9145], [6.4708, -4.948, 8.3331], [6.4708, -0.4201, 8.9658], [4.622, -3.9245, 9.7476], [10.1684, -0.7792, 11.5519], [8.3123, -4.2904, 12.0397], [10.1685, -2.6334, 13.7209], [0.9259, 0.8283, 14.5213], [13.8907, -0.8149, 11.6327], [4.6296, 2.7184, 12.0395], [6.3892, 4.3965, 14.5558], [4.6208, 0.8284, 14.5212], [2.7732, -0.8183, 11.6492], [8.306, 2.7354, 12.0973], [2.7734, -2.6181, 14.549], [8.3202, 0.8496, 14.4787], [6.446, -0.815, 11.6327], [4.6357, -4.2733, 12.0972], [6.5525, -2.6122, 14.5555], [12.0168, 0.8495, 14.4785], [2.7732, 4.2151, 16.0656], [8.3094, -1.4437, 10.3573], [2.7731, 1.4371, 10.8036], [10.1685, -3.0761, 11.4107], [0.9239, 0.4395, 12.2183], [8.1703, -2.0771, 12.7852], [2.7735, 1.9886, 13.2623], [10.1685, -0.3122, 13.7472], [8.4865, -3.8722, 14.687], [8.5244, -1.424, 15.1311], [12.0275, -1.4437, 10.3573], [6.4678, 1.4416, 10.8203], [6.4977, 3.9126, 11.375], [4.6226, 0.4396, 12.218], [12.1666, -2.0771, 12.7854], [6.376, 2.0908, 13.3751], [13.8258, -0.3919, 13.8657], [4.4551, 3.1366, 14.6878], [11.8125, -1.4237, 15.1312], [8.33, 5.5781, 10.3507], [10.1683, 1.4693, 10.8118], [10.1684, 3.9265, 11.4036], [8.307, 0.4436, 12.1775], [8.3223, 4.9763, 12.7936], [10.1684, 2.0824, 13.3236], [2.7733, -0.4088, 13.8589], [8.2847, 3.1401, 14.4679], [8.2901, 5.6185, 15.1204], [4.6116, -1.4307, 10.3507], [6.4738, -5.5672, 10.8203], [6.4441, -3.0963, 11.375], [12.0298, 0.4437, 12.1773], [4.6194, -2.0324, 12.7935], [6.5656, -4.9181, 13.3749], [6.5113, -0.3918, 13.8657], [4.657, -3.8688, 14.4678], [4.6518, -1.3901, 15.1205]]}}}, {"form": 2, "energy, eV": {"r²SCAN": 0.05, "PBEsol": 0.06, "RPBE": 0.04}, "in r²SCAN": {"parts": [{"part": "Si adatom", "height over the top": 1.14, "straight beneath": "Si, 9.6 down", "neighbours": {"Ni": "2 at 2.17, 1 at 2.62", "Si": "1 at 2.48"}}], "its vibrations' entropy over form 1's, in k": -1.4, "its share of these defects at 300 °C": 0.07}}, {"form": 3, "energy, eV": {"r²SCAN": 0.11, "PBEsol": 0.07, "RPBE": 0.05}, "in r²SCAN": {"parts": [{"part": "Si adatom", "height over the top": 0.47, "straight beneath": "Ni, 2.4 down", "neighbours": {"Ni": "2 at 2.33, 1 at 2.42", "Si": "2 at 2.52, 1 at 2.61"}}], "its vibrations' entropy over form 1's, in k": -0.2, "its share of these defects at 300 °C": 0.08}}], "hops, with energies likewise": [{"hop": 1, "from form": 2, "to form": 1, "moves": ["Si goes 1.56 Å"], "saddle, eV": {"r²SCAN": 0.13, "PBEsol": 0.13, "RPBE": 0.11}}, {"hop": 2, "from form": 3, "to form": 1, "moves": ["Si goes 2.17 Å"], "saddle, eV": {"r²SCAN": 0.34, "PBEsol": 0.32, "RPBE": 0.3}}, {"hop": 3, "from form": 3, "to form": 2, "moves": ["Si goes 3.41 Å"], "saddle, eV": {"r²SCAN": 0.79, "PBEsol": 0.78, "RPBE": 0.66}, "r²SCAN Vineyard prefactor from form 1, THz": 5.8}, {"hop": 4, "from form": 1, "to form": 1, "moves": ["Si goes 3.7 Å"], "saddle, eV": {"r²SCAN": 0.88, "PBEsol": 0.93, "RPBE": 0.78}, "r²SCAN Vineyard prefactor from form 1, THz": 2.7}], "directions": {"along [010]": {"the hops in one period of r²SCAN's route, each in some orientation and sense": [4], "limiting hop": {"r²SCAN": 4, "PBEsol": 4, "RPBE": 4}, "migration barrier, eV": {"r²SCAN": 0.88, "PBEsol": 0.93, "RPBE": 0.78, "spread": "0.14 eV, or 17% of their mean size"}, "activation energy, with its formation, eV": {"r²SCAN": 1.46, "PBEsol": 1.49, "RPBE": 1.35, "spread": "0.14 eV, or 9% of their mean size"}, "rates": {"r²SCAN unstable mode, i THz": 1.3, "r²SCAN Vineyard prefactor from form 1, in the fixed cell, THz": 2.7, "log10 of the passages over one such saddle each way, per second, over the number of defects in the lowest form": {"100 °C": {"r²SCAN": 0.5, "PBEsol": -0.1, "RPBE": 1.9, "spread": 2.0}, "300 °C": {"r²SCAN": 4.7, "PBEsol": 4.3, "RPBE": 5.6, "spread": 1.3}, "400 °C": {"r²SCAN": 5.8, "PBEsol": 5.5, "RPBE": 6.6, "spread": 1.1}}}, "log10 of the defect's own diffusion coefficient at 300 °C, in cm²/s": {"r²SCAN": -10.3, "PBEsol": -10.7, "RPBE": -9.5}, "log10 of δD, in cm³/s": {"100 °C": {"r²SCAN": -30.0, "PBEsol": -30.4, "RPBE": -28.6, "spread": 1.8}, "300 °C": {"r²SCAN": -23.2, "PBEsol": -23.4, "RPBE": -22.2, "spread": 1.2}, "400 °C": {"r²SCAN": -21.3, "PBEsol": -21.5, "RPBE": -20.4, "spread": 1.1}}, "limiting saddle, in r²SCAN": {"moving atoms": [{"element": "Si", "off the straight line": 0.53, "neighbours": {"Ni": "2 at 2.17", "Si": "2 at 2.86"}, "Bader charge": 0.59}], "structure": {"elements, in order": "Si16Ni24Si17Ni36", "positions": [[10.1683, -0.8016, 6.6928], [8.3195, -4.306, 7.089], [10.1683, -2.7029, 9.1586], [0.9244, 0.8015, 9.5548], [13.8659, -0.8016, 6.6928], [4.622, 2.7028, 7.089], [6.4708, 4.3059, 9.1586], [4.622, 0.8015, 9.5548], [2.7732, -0.8016, 6.6928], [8.3195, 2.7028, 7.089], [10.1683, 4.3059, 9.1586], [8.3195, 0.8015, 9.5548], [6.4708, -0.8016, 6.6928], [4.622, -4.306, 7.089], [6.4708, -2.7029, 9.1586], [12.0171, 0.8015, 9.5548], [10.1683, -3.0844, 6.5], [0.9244, 0.4201, 7.2818], [8.3195, -2.0608, 7.9145], [2.7732, 2.0608, 8.3331], [10.1683, -0.4201, 8.9658], [8.3195, -3.9245, 9.7476], [6.4708, 3.9244, 6.5], [4.622, 0.4201, 7.2818], [12.0171, -2.0608, 7.9145], [6.4708, 2.0608, 8.3331], [13.8659, -0.4201, 8.9658], [4.622, 3.0843, 9.7476], [10.1683, 3.9244, 6.5], [8.3195, 0.4201, 7.2818], [8.3195, 4.948, 7.9145], [10.1683, 2.0608, 8.3331], [2.7732, -0.4201, 8.9658], [8.3195, 3.0843, 9.7476], [6.4708, -3.0844, 6.5], [12.0171, 0.4201, 7.2818], [4.622, -2.0608, 7.9145], [6.4708, -4.948, 8.3331], [6.4708, -0.4201, 8.9658], [4.622, -3.9245, 9.7476], [10.1635, -0.8162, 11.6194], [8.3158, -4.2629, 12.0746], [10.1407, -2.5902, 14.4443], [0.926, 0.8594, 14.4648], [13.8707, -0.8162, 11.6194], [4.622, 2.7325, 12.0305], [6.4985, 4.4186, 14.4443], [4.622, 0.8528, 14.4916], [2.7775, -0.8143, 11.618], [8.3233, 2.7458, 12.0746], [2.7808, -2.5592, 14.5193], [8.3179, 0.8593, 14.4647], [6.4664, -0.8143, 11.6179], [4.622, -4.2728, 12.0742], [6.4631, -2.5593, 14.5194], [12.0171, 0.8837, 14.4611], [4.622, 4.0467, 16.5692], [8.3167, -1.435, 10.3428], [2.7756, 1.4535, 10.8074], [10.1605, -3.0761, 11.3939], [0.9274, 0.4539, 12.1766], [8.3004, -2.0225, 12.7754], [2.7919, 2.0858, 13.3156], [10.1802, -0.375, 13.8206], [8.2933, -3.8604, 14.4573], [8.3211, -1.3443, 15.1077], [12.0171, -1.441, 10.3514], [6.4683, 1.4536, 10.8074], [6.4786, 3.9327, 11.3938], [4.622, 0.4538, 12.1922], [12.0172, -2.0883, 12.8066], [6.4521, 2.0857, 13.3156], [13.8541, -0.375, 13.8206], [4.622, 3.1309, 14.6009], [12.0171, -1.3412, 15.1301], [8.3224, 5.5738, 10.3428], [10.1714, 1.4466, 10.8062], [10.1719, 3.9236, 11.3964], [8.3165, 0.4539, 12.1766], [8.3387, 4.9862, 12.7754], [10.1731, 2.031, 13.3099], [2.7708, -0.3494, 13.8186], [8.3458, 3.1484, 14.4573], [8.318, 5.6645, 15.1078], [4.6219, -1.4359, 10.3459], [6.4677, -5.5621, 10.8062], [6.4672, -3.0851, 11.3964], [12.0171, 0.4243, 12.18], [4.6219, -2.0266, 12.7822], [6.466, -4.9777, 13.31], [6.4732, -0.3495, 13.8185], [4.6219, -3.8498, 14.4583], [4.622, -1.3367, 15.1155]]}}}, "across [010]": {"the hops in one period of r²SCAN's route, each in some orientation and sense": [3, 1, 2], "limiting hop": {"r²SCAN": 3, "PBEsol": 3, "RPBE": 3}, "migration barrier, eV": {"r²SCAN": 0.79, "PBEsol": 0.78, "RPBE": 0.66, "spread": "0.13 eV, or 17% of their mean size"}, "activation energy, with its formation, eV": {"r²SCAN": 1.37, "PBEsol": 1.35, "RPBE": 1.24, "spread": "0.13 eV, or 10% of their mean size"}, "rates": {"r²SCAN unstable mode, i THz": 3.0, "r²SCAN Vineyard prefactor from form 1, in the fixed cell, THz": 5.8, "log10 of the passages over one such saddle each way, per second, over the number of defects in the lowest form": {"100 °C": {"r²SCAN": 2.1, "PBEsol": 2.2, "RPBE": 3.8, "spread": 1.7}, "300 °C": {"r²SCAN": 5.8, "PBEsol": 5.9, "RPBE": 6.9, "spread": 1.1}, "400 °C": {"r²SCAN": 6.8, "PBEsol": 6.9, "RPBE": 7.8, "spread": 1.0}}}, "log10 of the defect's own diffusion coefficient at 300 °C, in cm²/s": {"r²SCAN": -8.6, "PBEsol": -8.5, "RPBE": -7.5}, "log10 of δD, in cm³/s": {"100 °C": {"r²SCAN": -27.9, "PBEsol": -27.6, "RPBE": -26.1, "spread": 1.8}, "300 °C": {"r²SCAN": -21.5, "PBEsol": -21.3, "RPBE": -20.3, "spread": 1.2}, "400 °C": {"r²SCAN": -19.7, "PBEsol": -19.5, "RPBE": -18.7, "spread": 1.0}}, "limiting saddle, in r²SCAN": {"moving atoms": [{"element": "Si", "off the straight line": 0.03, "neighbours": {"Si": "2 at 2.39", "Ni": "1 at 2.44, 1 at 2.76, 2 at 2.83"}, "Bader charge": 0.12}], "structure": {"elements, in order": "Si16Ni24Si17Ni36", "positions": [[10.1683, -0.8016, 6.6928], [8.3195, -4.306, 7.089], [10.1683, -2.7029, 9.1586], [0.9244, 0.8015, 9.5548], [13.8659, -0.8016, 6.6928], [4.622, 2.7028, 7.089], [6.4708, 4.3059, 9.1586], [4.622, 0.8015, 9.5548], [2.7732, -0.8016, 6.6928], [8.3195, 2.7028, 7.089], [10.1683, 4.3059, 9.1586], [8.3195, 0.8015, 9.5548], [6.4708, -0.8016, 6.6928], [4.622, -4.306, 7.089], [6.4708, -2.7029, 9.1586], [12.0171, 0.8015, 9.5548], [10.1683, -3.0844, 6.5], [0.9244, 0.4201, 7.2818], [8.3195, -2.0608, 7.9145], [2.7732, 2.0608, 8.3331], [10.1683, -0.4201, 8.9658], [8.3195, -3.9245, 9.7476], [6.4708, 3.9244, 6.5], [4.622, 0.4201, 7.2818], [12.0171, -2.0608, 7.9145], [6.4708, 2.0608, 8.3331], [13.8659, -0.4201, 8.9658], [4.622, 3.0843, 9.7476], [10.1683, 3.9244, 6.5], [8.3195, 0.4201, 7.2818], [8.3195, 4.948, 7.9145], [10.1683, 2.0608, 8.3331], [2.7732, -0.4201, 8.9658], [8.3195, 3.0843, 9.7476], [6.4708, -3.0844, 6.5], [12.0171, 0.4201, 7.2818], [4.622, -2.0608, 7.9145], [6.4708, -4.948, 8.3331], [6.4708, -0.4201, 8.9658], [4.622, -3.9245, 9.7476], [10.1683, -0.8033, 11.6028], [8.3224, -4.2471, 12.0931], [10.1684, -2.5478, 14.4971], [0.8421, 0.8765, 14.3951], [13.8518, -0.8066, 11.6029], [4.6191, 2.7617, 12.0931], [6.4792, 4.4758, 14.6011], [4.7043, 0.8765, 14.3953], [2.7732, -0.7813, 11.5084], [8.3156, 2.7606, 12.075], [2.7733, -2.6358, 14.3635], [8.3184, 0.8684, 14.454], [6.4849, -0.8066, 11.6031], [4.6259, -4.2482, 12.075], [6.4626, -2.5329, 14.6012], [12.0184, 0.8683, 14.4539], [2.773, 0.8068, 15.8095], [8.326, -1.4405, 10.3442], [2.7732, 1.4928, 10.8057], [10.1683, -3.0714, 11.4193], [0.9154, 0.4532, 12.1282], [8.311, -2.0111, 12.7959], [2.7732, 2.0431, 13.3456], [10.1684, -0.3444, 13.7976], [8.3131, -3.8334, 14.4981], [8.3418, -1.3193, 15.1261], [12.0106, -1.4405, 10.3442], [6.4795, 1.466, 10.7924], [6.4636, 3.9311, 11.3961], [4.631, 0.4532, 12.1283], [12.0253, -2.011, 12.7959], [6.4717, 2.0434, 13.2949], [13.8564, -0.3862, 13.8145], [4.6285, 3.1754, 14.498], [11.9951, -1.3193, 15.1261], [8.3022, 5.5578, 10.341], [10.1683, 1.4766, 10.801], [10.1683, 3.951, 11.4217], [8.3274, 0.4617, 12.159], [8.2857, 4.998, 12.7875], [10.1684, 2.0738, 13.3186], [2.7732, -0.4119, 13.699], [8.2893, 3.1617, 14.4699], [8.4181, 5.698, 15.1273], [4.6394, -1.4509, 10.341], [6.4619, -5.5427, 10.7924], [6.4779, -3.0777, 11.3961], [12.0093, 0.4617, 12.159], [4.6557, -2.0107, 12.7874], [6.4699, -4.9654, 13.2948], [6.4804, -0.3861, 13.8146], [4.6525, -3.8471, 14.47], [4.5236, -1.3107, 15.1274]]}}}}, "for reference, copper's adatom on (111), calculated alike": {"migration barrier, eV": {"r²SCAN": 0.05, "PBEsol": 0.05, "RPBE": 0.05}, "activation energy, with its formation, eV": {"r²SCAN": 0.94, "PBEsol": 0.99, "RPBE": 0.75}}, "run_times": ["r²SCAN relaxation of the crystal, and its stresses in each functional, in the DFT code (12 atoms): 153 s on 16 vCPUs (AMD EPYC).", "r²SCAN relaxation of the clean face in the DFT code (23 atoms): 31 s on 16 vCPUs (AMD EPYC).", "r²SCAN relaxation (92 atoms): 49 s on 16 vCPUs (AMD EPYC).", "r²SCAN single point, with a search for lower electronic states, in the DFT code, 8 runs (92 to 93 atoms): 24 to 30 s each on one H200.", "PBEsol single point, with a search for lower electronic states, in the DFT code, 8 runs (92 to 93 atoms): 15 to 23 s each on one H200.", "RPBE single point, with a search for lower electronic states, in the DFT code, 8 runs (92 to 93 atoms): 15 to 26 s each on one H200.", "r²SCAN vibrations in the DFT code, 4 runs (92 to 93 atoms): 80 to 488 s each on one H200.", "search for forms and paths on a learned potential (93 atoms): 1,450 s on 16 vCPUs (AMD EPYC).", "r²SCAN single points on proposed structures in the DFT code, 5 runs (93 atoms): 16 to 23 s each on one H200.", "r²SCAN relaxation, 5 runs (93 atoms): 9 to 15 s each on one H200.", "r²SCAN climbing-image elastic band in the DFT code, 5 runs (93 atoms): 26 to 43 s each on one H200."]}